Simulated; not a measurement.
{"formula": "Cs2CaSnF6", "space_group": "Fm-3m", "property": "relaxed structure and formation energy", "method": {"name": "r²SCAN", "program": "dft", "known_error": "On oxides and halides in our tests, it missed measured formation enthalpies by 0.07 eV per atom and volumes by 1% on average. Its competing phases and elements may have used any of our builds. Put on one zero, their energies agreed within 0.13 meV per atom in nine of ten, but about one magnetic run in fifty ended in another state."}, "notes": ["A learned potential took the relaxation's first steps, and DFT finished it. No distortion of lower symmetry was looked for, except any that an order of spins or orbitals brings, so the crystal may be unstable against one.", "The values with spin–orbit coupling rest on a further run, with no atom moved. All the others leave it out.", "The hull is built from a list of measured and predicted phases of these elements, in the same method. Most of those were relaxed by a learned potential and then loosely by DFT, which in a few left the potential's cell as it was.", "The formation energy is relative to bcc Cs, fcc Ca, grey Sn and F₂ molecules.", "Our list of phases has no other structure of this formula, so none was compared.", "The gap of a halide in r²SCAN is typically 25 to 35% too narrow, by our tests."], "values": {"formation_energy_eV_per_atom": -3.153, "energy_above_hull_meV_per_atom": 74, "cohesive_energy_eV_per_atom": 4.35, "band_gap_eV": 4.56, "gap_is_direct": false, "least_direct_gap_eV": 4.85, "density_g_per_cm3": 4.51, "volume_Å3_per_atom": 19.83, "magnetic_order": "none", "formation_energy_with_spin_orbit_eV_per_atom": -3.149, "band_gap_with_spin_orbit_eV": 4.48, "least_direct_gap_with_spin_orbit_eV": 4.69, "dimensions_of_bonding": 3, "is_polar": false, "nearest_neighbours_Å": {"Ca–F": 2.25, "Sn–F": 2.38, "Cs–F": 3.27}, "neighbours": {"Cs": "12 F at 3.27 Å [CsF₁₂ cuboctahedron]", "Ca": "6 F at 2.25 Å [CaF₆ octahedron]", "Sn": "6 F at 2.38 Å [SnF₆ octahedron]", "F": "1 Ca at 2.25 Å, 1 Sn at 2.38 Å and 4 Cs at 3.27 Å"}, "lowest_mixture_of_other_formulas": [{"formula": "CsCaF3", "space_group": "Pm-3m", "share_of_atoms": 0.5, "formation_energy_eV_per_atom": -3.74, "structure_is_from": "the Materials Project"}, {"formula": "Cs2SnF6", "space_group": "P-3m1", "share_of_atoms": 0.45, "formation_energy_eV_per_atom": -3.016, "structure_is_from": "the Materials Project"}, {"formula": "Sn", "share_of_atoms": 0.05}], "energy_above_that_mixture_meV_per_atom": 74}, "structure": {"cell": {"a": 9.258}, "sites": [["Cs", "8c", 0.25, 0.25, 0.25], ["Ca", "4a", 0, 0, 0], ["Sn", "4b", 0.5, 0.5, 0.5], ["F", "24e", 0.2428, 0, 0]], "relaxed_in": "r²SCAN", "before_relaxation": {"source": "a calculated one from the Open Quantum Materials Database", "space_group": "Fm-3m", "cell": {"a": 9.126}, "sites": [["Cs", "8c", 0.25, 0.25, 0.25], ["Ca", "4a", 0, 0, 0], ["Sn", "4b", 0.5, 0.5, 0.5], ["F", "24e", 0.2427, 0, 0]]}}, "notes_on_the_results": {"notes": ["Through its 6 F, Ca shares corners with 6 Sn. Through its 6 F, Sn shares corners with 6 Ca. That count leaves out Cs.", "No moments survive from a start with parallel spins.", "The band gap is indirect, from L to a point near k = (0.43, 0, 0). The least direct gap lies at L. Here k is in the reciprocal axes of the conventional cell."]}, "run_times": {"relaxation_and_ground_state": ["The learned potential PET-MAD, first guess at the structure, which DFT may not use (10 atoms): 11 s on 4 vCPUs (Intel Xeon).", "r²SCAN single point, 3 runs (10 atoms): from 4 s (3×3×3 k-mesh) to 9 s (4×4×4 k-mesh, spin-polarised) on 4 vCPUs (Intel Xeon), summing to 21 s.", "r²SCAN relaxation (10 atoms, 4×4×4 k-mesh, 5 steps): 11 s on 4 vCPUs (Intel Xeon).", "r²SCAN single point with band energies, 3 runs (10 atoms, 4×4×4 k-mesh): from 7 s (bands at 12 k-points) to 10 s (bands at 33 k-points) on 4 vCPUs (Intel Xeon), summing to 25 s.", "r²SCAN+SOC single point with band energies (10 atoms, 3×3×3 k-mesh, bands at 9 k-points): 12 s on 4 vCPUs (Intel Xeon).", "Together these used 5.3 vCPU-minutes."]}}